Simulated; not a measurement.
{"formula": "La3Fe2Pd2Ge4", "space_group": "Immm", "property": "electric field gradients and quadrupole couplings", "method": {"name": "r²SCAN", "program": "our DFT code", "known_error": "In our tests on 74 crystals, none a known magnet or with a U, 83 quadrupole couplings lay typically 10% from the measured ones, but small ones can be far off, and in four salts with nearly degenerate d orbitals Fe's Mössbauer splittings were mostly 1.6 to 3 times too large."}, "notes": ["The gradients are for atoms at rest. Vzz is the tensor's principal value of largest size. A coupling is the size of eQVzz/h, for the isotope's tabulated quadrupole moment Q (Stone, IAEA, INDC(NDS)-0833, 2021). A site's number counts its element's sites in the structure's order.", "The gradient at Pd is what is left of large parts that cancel. In our repeats of gradients over 0.3 × 10²¹ V/m² that passed our other checks, our DFT code's and VASP's sizes differed by over a quarter at 3 of 36 sites of Pd and 12 of 55 of Pt.", "The gradients are those of the magnetic state, whose order, uneven filling of the orbitals or slight distortion can give a site a gradient or an asymmetry that the structure's symmetry forbids. Where it makes a site's atoms differ, the largest is given. An NQR line leaves out the hyperfine field of that order, which would split it.", "The remaining notes are on the crystal's structure and ground state.", "r²SCAN puts the magnetic metals Cr, Fe and Co too low in energy beside many of their compounds, so one that has been made can seem unstable, most of all where that element is among its competing phases.", "r²SCAN can give a metal moments that are too large, or that the real one lacks, and can choose the wrong order."], "caution": "Some of these results are doubtful; see the notes after them.", "values": {"sites": {"La1": {"Vzz_1e21_V_per_m2": -4.19, "asymmetry": 0.98, "isotope": "139La", "quadrupole_coupling_size_MHz": 20.9, "highest_NQR_line_MHz": 4.02}, "La2": {"Vzz_1e21_V_per_m2": -3.85, "asymmetry": 0.61, "Vzz_axis": "along a", "isotope": "139La", "quadrupole_coupling_size_MHz": 19.2, "highest_NQR_line_MHz": 3.95}, "Fe": {"Vzz_1e21_V_per_m2": 0.72, "asymmetry": 0.27}, "Pd": {"Vzz_1e21_V_per_m2": 18.4, "asymmetry": 0.02, "isotope": "105Pd", "quadrupole_coupling_size_MHz": 293, "highest_NQR_line_MHz": 88.0}, "Ge1": {"Vzz_1e21_V_per_m2": 5.43, "asymmetry": 0.7, "isotope": "73Ge", "quadrupole_coupling_size_MHz": 25.7, "highest_NQR_line_MHz": 4.12}, "Ge2": {"Vzz_1e21_V_per_m2": -1.2, "asymmetry": 0.93, "isotope": "73Ge", "quadrupole_coupling_size_MHz": 5.7, "highest_NQR_line_MHz": 0.88}}}, "structure": {"cell": {"a": 4.16, "b": 4.318, "c": 25.609}, "sites": [["La", "2a", 0, 0, 0], ["La", "4j", 0.5, 0, 0.3512], ["Fe", "4i", 0, 0, 0.2505], ["Pd", "4j", 0.5, 0, 0.0979], ["Ge", "4i", 0, 0, 0.4511], ["Ge", "4j", 0.5, 0, 0.1982]], "relaxed_in": "r²SCAN", "starting_structure": "a calculated one from the Open Quantum Materials Database"}, "ground_state": {"method": "r²SCAN", "program": "our DFT code", "energy_above_hull_meV_per_atom": 54, "magnetic_order": "antiferromagnetic"}, "notes_on_the_results": {"notes": ["At Fe, Pd, Ge1 and Ge2, a coarser mesh of k-points may change the gradient by up to a quarter, or by 0.04 × 10²¹ V/m² where it is small.", "Where the asymmetry is near 1, Vzz's sign and axis say little.", "The remaining notes are on the crystal's structure and ground state.", "In its magnetic order, a distortion strains the crystal by up to 1.1%, which is averaged out in the structure that is given."]}, "run_times": {"this_property": ["Our DFT code, r²SCAN single point with electric field gradients, 2 runs (22 atoms, spin-polarised): 2.8 min (216 k-points) and 4.2 min (432 k-points) on 16 vCPUs (AMD EPYC)."]}}